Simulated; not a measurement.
{"formula": "CaZnOS", "space_group": "P6_3mc", "property": "the band gap in LAK, TASK, mTASK or HLE17, semilocal stand-ins for a hybrid", "method": {"name": "a meta-GGA made for gaps, starting from the crystal as relaxed in r²SCAN", "program": "VASP 6.6.1", "settings": {"functional": "HLE17"}, "run_in": "HLE17", "in_general": "Each meta-GGA is self-consistent on the ground state's structure and magnetic order, without spin–orbit coupling. Against measured gaps, our mean signed errors for s–p semiconductors and for insulators over 4.5 eV were: TASK +0.1 and −0.5 eV, mTASK +0.4 and +0.5, LAK −0.2 and −2.4, HLE17 −0.3 and −1.7, and r²SCAN −0.6 and −2.5. All were low for oxides with empty d shells, and TASK averaged −0.7 in oxides and fluorides. VASP gives the levels, and our own scripts find the band edges. Any check in GPAW calls Libxc through a wrapper of our own for LAK and HLE17, and makes some of its PAW files afresh.", "caveats": ["HLE17's authors scaled its exchange and correlation empirically, partly to match semiconductors' measured band gaps, and this crystal may have been among those used."]}, "values": {"band_gap_in_HLE17_in_eV": 3.93, "excess_of_the_least_direct_gap_over_the_band_gap_in_HLE17_in_eV": 0}, "structure": {"cell": {"a": 3.75, "c": 11.333}, "sites": [["Ca", "2b", "1/3", "2/3", 0], ["Zn", "2a", 0, 0, 0.229], ["O", "2a", 0, 0, 0.0616], ["S", "2b", "1/3", "2/3", 0.3107]], "relaxed_in": "r²SCAN", "starting_structure": "a calculated one from the Materials Project"}, "notes_on_the_results": {"notes": ["Band gap in HLE17, by VASP, on the structure that r²SCAN gave: 3.93 eV, direct, at Γ.", "Band gap in r²SCAN itself, by our DFT code in the ground state: 3.39 eV, direct, at Γ."]}, "run_times": {"this_calculation": ["VASP, HLE17 ground state and band-edge search (8 atoms, 72 k-points): 2.3 min on 16 vCPUs (AMD EPYC)."]}}